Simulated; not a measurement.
{"formula": "C2H4NaO6P", "space_group": "P2/c", "property": "electric field gradients and quadrupole couplings", "method": {"name": "r²SCAN+rVV10", "program": "dft", "known_error": "In our tests on 74 crystals, 83 quadrupole couplings of various elements lay typically 10% from the measured ones, and within 25% four times in five, though small ones can be far off."}, "notes": ["The gradients are for atoms at rest. Vzz is the tensor's principal value of largest size. A coupling is the size of eQVzz/h, for the isotope's tabulated quadrupole moment Q (Stone, IAEA, INDC(NDS)-0833, 2021). A site's number counts its element's sites in the structure's order.", "Our tests had no ²H. Where water or a CH₃, NH₃ or NH₄ group turns, a measured coupling is an average, and can be far smaller.", "The remaining notes are on the crystal's structure and ground state.", "The gap in r²SCAN+rVV10 is typically 20 to 30% too narrow, by our tests."], "caution": "Some of these results are doubtful; see the notes after them.", "values": {"sites": {"Na1": {"Vzz_1e21_V_per_m2": -1.73, "asymmetry": 0.66, "Vzz_axis": "towards a neighbouring O", "isotope": "23Na", "quadrupole_coupling_size_MHz": 4.34, "highest_NQR_line_MHz": 2.32}, "Na2": {"Vzz_1e21_V_per_m2": -1.15, "asymmetry": 0.12, "Vzz_axis": "at 36° to its shortest bond (to O)", "isotope": "23Na", "quadrupole_coupling_size_MHz": 2.89, "highest_NQR_line_MHz": 1.45}, "H1": {"Vzz_1e21_V_per_m2": 1.8, "asymmetry": 0.15, "isotope": "2H", "quadrupole_coupling_size_MHz": 0.125, "highest_NQR_line_MHz": 0.098}, "H2": {"Vzz_1e21_V_per_m2": 2.61, "asymmetry": 0.09, "isotope": "2H", "quadrupole_coupling_size_MHz": 0.18, "highest_NQR_line_MHz": 0.139}, "H3": {"Vzz_1e21_V_per_m2": 2.57, "asymmetry": 0.1, "isotope": "2H", "quadrupole_coupling_size_MHz": 0.178, "highest_NQR_line_MHz": 0.138}, "H4": {"Vzz_1e21_V_per_m2": 2.25, "asymmetry": 0.13, "isotope": "2H", "quadrupole_coupling_size_MHz": 0.155, "highest_NQR_line_MHz": 0.122}, "C1": {"Vzz_1e21_V_per_m2": 4.06, "asymmetry": 0.72}, "C2": {"Vzz_1e21_V_per_m2": 4.37, "asymmetry": 0.31}, "P": {"Vzz_1e21_V_per_m2": 4.58, "asymmetry": 0.99}, "O1": {"Vzz_1e21_V_per_m2": 11.9, "asymmetry": 0.2, "isotope": "17O", "quadrupole_coupling_size_MHz": 7.34, "highest_NQR_line_MHz": 2.19}, "O2": {"Vzz_1e21_V_per_m2": -13.8, "asymmetry": 0.27, "isotope": "17O", "quadrupole_coupling_size_MHz": 8.55, "highest_NQR_line_MHz": 2.53}, "O3": {"Vzz_1e21_V_per_m2": 8.16, "asymmetry": 0.26, "isotope": "17O", "quadrupole_coupling_size_MHz": 5.05, "highest_NQR_line_MHz": 1.5}, "O4": {"Vzz_1e21_V_per_m2": 11.3, "asymmetry": 0.76, "isotope": "17O", "quadrupole_coupling_size_MHz": 6.99, "highest_NQR_line_MHz": 1.92}, "O5": {"Vzz_1e21_V_per_m2": 7.64, "asymmetry": 0.34, "isotope": "17O", "quadrupole_coupling_size_MHz": 4.73, "highest_NQR_line_MHz": 1.39}, "O6": {"Vzz_1e21_V_per_m2": 16.5, "asymmetry": 0.74, "isotope": "17O", "quadrupole_coupling_size_MHz": 10.2, "highest_NQR_line_MHz": 2.82}}}, "structure": {"cell": {"a": 9.744, "b": 5.246, "c": 14.441, "beta": 130.31}, "sites": [["Na", "2a", 0, 0, 0], ["Na", "2f", 0.5, 0.3064, 0.25], ["H", "4g", 0.1062, 0.4783, 0.4555], ["H", "4g", 0.2436, 0.0966, 0.747], ["H", "4g", 0.2545, 0.3071, 0.8478], ["H", "4g", 0.4366, 0.2036, 0.4293], ["C", "4g", 0.1464, 0.4753, 0.68], ["C", "4g", 0.2746, 0.2916, 0.7815], ["P", "4g", 0.3817, 0.1853, 0.5558], ["O", "4g", 0.0187, 0.3844, 0.8927], ["O", "4g", 0.1896, 0.3168, 0.1677], ["O", "4g", 0.222, 0.2675, 0.5427], ["O", "4g", 0.348, 0.2687, 0.4388], ["O", "4g", 0.4343, 0.0906, 0.0866], ["O", "4g", 0.4537, 0.3571, 0.8347]], "relaxed_in": "r²SCAN+rVV10", "starting_structure": "a measured one from the Crystallography Open Database"}, "ground_state": {"method": "r²SCAN+rVV10", "program": "dft", "energy_above_hull_meV_per_atom": 97, "magnetic_order": "none"}, "notes_on_the_results": {"notes": ["Where the asymmetry is near 1, Vzz's sign and axis say little."]}, "run_times": {"this_property": ["r²SCAN+rVV10 single point with electric field gradients (56 atoms, 72 k-points): 12 s on 16 vCPUs (AMD EPYC)."]}}